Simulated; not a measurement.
{"formula": "LiSn2F5", "space_group": "Cc", "property": "Bader charges", "method": {"name": "r²SCAN, with Bader's analysis of the density", "program": "our DFT code", "known_error": "In our tests on over 100 crystals, our DFT code's and VASP's mean charges of an element differed by 0.01 e in the median, and by about 0.3 e at most, in perchlorates, where our DFT code's match a calculation with all the electrons."}, "notes": ["A Bader charge is not an oxidation state: in a salt it's usually smaller, and in an alloy it also counts how the atoms share the space.", "Our own script averages the atoms' charges, and gives any maximum of the density on a bond between two like atoms of a non-metal or metalloid to those atoms.", "The values leave out spin–orbit coupling.", "The remaining notes are on the crystal's structure and ground state.", "The gap of a halide in r²SCAN is typically 25 to 35% too narrow, by our tests."], "structure": {"cell": {"a": 13.153, "b": 5.299, "c": 8.333, "beta": 124.84}, "sites": [["Li", "4a", 0, 0.0082, 0], ["Sn", "4a", 0.1216, 0.4632, 0.4224], ["Sn", "4a", 0.3196, 0.0052, 0.3904], ["F", "4a", 0.0121, 0.1856, 0.2167], ["F", "4a", 0.0507, 0.34, 0.5946], ["F", "4a", 0.1752, 0.0508, 0.0885], ["F", "4a", 0.3338, 0.3638, 0.8275], ["F", "4a", 0.4447, 0.1614, 0.318]], "relaxed_in": "r²SCAN", "starting_structure": "a calculated one from the Alexandria database"}, "values": {"mean_charges_e": {"Li": 0.92, "Sn": 1.59, "F": -0.82}, "mean_basin_volumes_Å3": {"Li": 3.1, "Sn": 21.3, "F": 14.7}}, "ground_state": {"method": "r²SCAN", "program": "our DFT code", "energy_above_hull_meV_per_atom": 59, "magnetic_order": "none"}, "notes_on_the_results": {"notes": ["The remaining notes are on the crystal's structure and ground state.", "Another structure of this formula, one built by analogy with a form of NaSn₂F₅, in space group P4_2bc, lies 53 meV per atom below the crystal."]}, "run_times": {"this_property": ["Our DFT code, r²SCAN single point with Bader charges (16 atoms, 180 k-points): 18 s on 16 vCPUs (Intel Xeon)."]}}